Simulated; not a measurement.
{"formula": "Sc2Fe3Pt", "space_group": "P6_3/mmc", "property": "electric field gradients and quadrupole couplings", "method": {"name": "r²SCAN", "program": "dft", "known_error": "These runs use the DFT code's usual PAW data, as the ground state did."}, "notes": ["The gradients are for atoms at rest. Vzz is the tensor's principal value of largest size. A coupling is the size of eQVzz/h, for the isotope's tabulated quadrupole moment Q (Stone, IAEA, INDC(NDS)-0833, 2021).", "Spin–orbit coupling is left out, which can move the gradients at and beside Pt. In our tests it moved some heavy elements' by next to nothing, and Bi's in Bi₂Se₃ by over half.", "We haven't compared a gradient at Pt with measurement, so the known error doesn't cover it.", "The gradients are those of the magnetic state, whose order, uneven filling of the orbitals or slight distortion can give a site a gradient or an asymmetry that the structure's symmetry forbids. Where it makes a site's atoms differ, the largest is given. An NQR line leaves out the hyperfine field of that order, which would split it.", "The remaining notes are on the crystal's structure and ground state.", "r²SCAN puts the magnetic metals Cr, Fe and Co too low in energy beside many of their compounds, so one that has been made can seem unstable, most of all where that element is among its competing phases.", "r²SCAN can give a metal moments that are too large, or that the real one lacks, and can choose the wrong order."], "caution": "Some of these results are doubtful; see the notes after them.", "values": {"sites": {"Sc": {"Vzz_1e21_V_per_m2": -0.46, "asymmetry": 0.0, "isotope": "45Sc", "quadrupole_coupling_size_MHz": 2.44, "highest_NQR_line_MHz": 0.524}, "Fe": {"Vzz_1e21_V_per_m2": -5.16, "asymmetry": 0.3}, "Pt": {"Vzz_1e21_V_per_m2": -21.3, "asymmetry": 0.0, "Vzz_axis": "along c"}}}, "structure": {"cell": {"a": 5.004, "c": 8.543}, "sites": [["Sc", "4f", "1/3", "2/3", 0.0631], ["Fe", "6h", 0.8278, 0.6556, 0.25], ["Pt", "2a", 0, 0, 0]], "relaxed_in": "r²SCAN", "starting_structure": "a calculated one from the Alexandria database"}, "ground_state": {"method": "r²SCAN", "program": "dft", "energy_above_hull_meV_per_atom": 47, "magnetic_order": "ferrimagnetic"}, "notes_on_the_results": {"notes": ["By Löwdin's projections in the DFT code, Pt's d orbitals hold 8.99 electrons, and dxy + dx²−y² − (dxz + dyz)/2 − dz² is +0.02, with z along the axis of Vzz. These counts move charge from anions to cations, so they compare only between sites with like neighbours, and to about 0.03 electron. A positive imbalance makes Vzz more positive, but uneven p orbitals, which aren't counted, often outweigh it.", "The gradient at Pt is what is left of large parts that cancel.", "At Sc and Fe, a coarser mesh of k-points may change the gradient by up to a quarter, or by 0.04 × 10²¹ V/m² where it is small."]}, "run_times": {"this_property": ["r²SCAN single point with electric field gradients (12 atoms, 1,352 k-points, spin-polarised): 3.4 min on 4 vCPUs (Intel Xeon).", "r²SCAN single point with electric field gradients on a coarser k-mesh as a check (12 atoms, 600 k-points, spin-polarised): 2.7 min on 4 vCPUs (Intel Xeon).", "r²SCAN single point (12 atoms, 600 k-points, spin-polarised): 29 s on 16 vCPUs (AMD EPYC).", "Together these used 32 vCPU-minutes."]}}